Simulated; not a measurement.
{"material": "amorphous SiO₂/largely crystalline HfO₂ with an oxide layer of 75% U and 25% Te", "family": "dipole layers between amorphous silica and largely crystalline hafnia", "design": {"dopant": "Te", "codopant": "U", "share": 75}, "added_cations_1e14_per_cm2": {"Te": 1.81, "U": 5.44}, "method": "Learned potentials made this structure. NEP89 quenched the two films, and PET-MAD relaxed them, and then, with every mass set to 25 u, melted the middle of the stack at 5000 K, held it at 3200 K for 4.5 ps, cooled it to 1400 K in 9 ps and then to 100 K, and relaxed it. r²SCAN at 500 eV (PAW, Γ point, dipole correction) then relaxed it for up to 12 steps, towards 0.12 eV/Å. Atoms tagged 0 stayed where the potentials put them, and those tagged 2 moved as one body. The undoped stacks' and crystalline oxides' values were calculated beforehand in the DFT code, with the same PAW files. A threshold shift is the vacuum step of a blank, which is the same stack with a layer of HfO₂, less this stack's.", "check_against_measurements": "This method missed its check: for six elements, differences between mean shifts were 0.32 V off, where 0.25 was allowed and predicting no change gives 0.44. That supports a large change's direction, and not its size. The other quantities are unchecked. No measured shift was compared for Te. No measured shift was compared for U.", "limits": "There is no silicon channel, gate metal or fixed charge, and the layer was put at the interface by hand. The potentials have no explicit long-range electrostatics. PET-MAD's energies favour large dipoles more than r²SCAN's do, so it probably exaggerates differences between layers. The slab's free faces can set its gap. The melt's height is fixed by an assumed volume for each oxide, which the added thickness mostly repeats.", "note": "This is one small glass. Its step scatters from glass to glass by 0.6 to 1.2 V, depending on the layer, so only the mean of many is a prediction. A state's shares are as the DFT code divides it among the atoms, and another division would give other shares.", "zero_of_the_shifts": "The blank only adds HfO₂ to HfO₂, which should shift nothing, yet its vacuum step lies 0.26 ± 0.05 V from that of the stack with no layer, for an unknown cause. So the zero of these shifts is unsure by about that much, and those from the blank were mostly more negative than the measured ones.", "threshold_shift_of_all_cells_V": {"mean": -0.305, "standard_error": 0.071, "cells": 121, "mean_from_the_stack_with_no_layer": -0.029}, "left_out_of_the_mean_because": "the gap was under 0.2 eV", "r2SCAN": {"vacuum_step_hafnia_less_silica_eV": -2.658, "slab_gap_eV": 0.036, "highest_filled_state_shares": {"O": 0.95, "Si": 0.05, "Hf": 0.0, "U": 0.0, "Te": 0.0}, "lowest_empty_state_shares": {"O": 0.08, "Si": 0.0, "Hf": 0.0, "U": 0.91, "Te": 0.0}, "threshold_shift_V": 1.651, "largest_force_left_eV_per_angstrom": 0.304, "dopants": {"Te": {"effective_coordination_number": 2.95, "oxygen_bond_angstrom": 1.878, "share_of_its_oxygens_on_Si": 0.17, "share_of_its_oxygens_on_Hf": 0.67}, "U": {"effective_coordination_number": 4.48, "oxygen_bond_angstrom": 2.013, "share_of_its_oxygens_on_Si": 0.22, "share_of_its_oxygens_on_Hf": 0.56}}, "Si_O_Si_bridges": 41, "oxygens_on_one_Si": 14, "O_O_bonds": 0}, "structure_from_the_learned_potentials": {"cell_angstrom": [10.5, 10.5, 30.0], "elements": "O Si O Si O O O O O O Si O Si O O O O Si O Si O O O Si O O Si O O O O Si Si Si O O Si O Si O O O O O O O Si Si Si O Si O Si Si O Si O O O O Si O Si Si O O O O O O Si O O Hf O O Hf Hf Hf Hf O Hf O O Hf O Hf Hf Hf Hf O Hf O O O Hf O O Hf Hf O O O O O O O O O O O Hf Hf O O O O O Hf O Hf Hf O Hf Hf O O O Hf O O O O O O O Hf O O O O O O O O O O U O O U Te O U O O O O O O O O U O U O O U O Te O O O O", "tags": "011100111010010010100100011001100000111000110001110100000111101111111011211212222112122221111221122112222122121211212221211211122221121111121211111111111111111111111111111111", "positions_angstrom": [[3.092, 1.121, 7.372], [0.543, 7.068, 11.768], [5.401, 5.622, 9.474], [6.917, 8.798, 11.009], [2.183, 6.984, 5.581], [3.866, 6.94, 7.621], [2.013, 2.042, 9.534], [9.997, 8.487, 9.129], [6.061, 2.92, 9.467], [9.058, 6.115, 8.29], [0.593, 9.412, 9.903], [5.565, 9.463, 7.214], [1.804, 0.98, 8.337], [0.057, 6.249, 10.442], [3.583, 2.873, 5.558], [0.832, 9.074, 6.219], [7.918, 4.19, 10.36], [8.568, 6.41, 6.78], [1.818, 9.956, 9.007], [7.041, 9.083, 7.775], [3.903, 4.361, 7.855], [9.948, 7.17, 12.934], [1.005, 6.893, 7.892], [4.42, 4.039, 6.341], [9.868, 6.897, 5.89], [8.17, 1.536, 10.021], [0.521, 1.48, 12.952], [9.535, 0.22, 5.211], [8.294, 2.97, 7.841], [3.958, 3.139, 11.095], [0.998, 8.533, 11.195], [8.001, 0.454, 5.744], [0.483, 0.132, 5.946], [3.167, 1.306, 5.767], [6.786, 10.088, 5.006], [8.024, 4.979, 6.157], [3.312, 6.587, 11.419], [9.459, 1.535, 12.321], [8.954, 0.595, 11.024], [7.524, 7.674, 7.022], [7.779, 2.079, 5.565], [0.487, 0.898, 7.393], [6.937, 8.99, 9.364], [6.878, 8.449, 17.413], [7.997, 10.326, 7.273], [5.934, 3.531, 6.547], [3.774, 6.914, 5.977], [7.678, 2.926, 9.364], [2.842, 1.995, 10.965], [10.382, 0.272, 10.377], [7.532, 3.424, 6.489], [3.652, 8.161, 11.201], [3.947, 5.738, 8.728], [5.308, 9.598, 5.617], [4.627, 8.132, 5.265], [0.841, 7.464, 6.368], [4.285, 0.281, 5.199], [6.53, 3.372, 12.564], [0.899, 10.415, 13.142], [3.413, 0.459, 11.155], [2.006, 9.677, 14.08], [4.343, 5.45, 5.513], [10.281, 6.878, 8.988], [4.054, 9.614, 11.815], [6.982, 7.277, 11.419], [1.947, 6.41, 12.312], [4.518, 5.734, 12.085], [2.919, 5.981, 9.937], [5.28, 6.61, 19.378], [1.712, 0.873, 5.134], [8.92, 6.066, 17.714], [8.704, 1.368, 16.026], [3.873, 3.137, 22.987], [10.026, 7.673, 14.837], [8.255, 6.823, 19.041], [9.074, 8.383, 24.942], [9.155, 6.56, 20.893], [10.37, 3.132, 24.57], [2.459, 8.385, 23.469], [5.122, 3.133, 24.572], [6.594, 10.133, 23.18], [6.441, 1.897, 19.092], [7.863, 8.741, 14.587], [9.123, 6.632, 22.984], [8.87, 10.202, 20.867], [9.073, 1.385, 24.942], [10.37, 6.632, 24.57], [10.372, 10.132, 24.571], [7.707, 1.382, 23.466], [1.474, 5.0, 19.314], [2.558, 5.068, 17.372], [4.028, 3.044, 20.855], [2.046, 0.086, 15.461], [9.122, 10.131, 22.984], [3.824, 8.385, 24.945], [0.188, 0.891, 16.153], [2.121, 10.108, 19.729], [3.824, 4.889, 24.946], [2.458, 4.886, 23.47], [3.084, 3.01, 16.976], [10.248, 8.604, 20.076], [1.015, 4.883, 24.992], [3.824, 1.386, 24.944], [9.074, 4.884, 24.943], [1.345, 6.634, 23.181], [4.609, 9.443, 18.789], [9.124, 3.133, 22.983], [6.267, 8.382, 24.99], [1.445, 8.247, 14.533], [6.596, 3.132, 23.181], [2.705, 8.373, 21.421], [5.122, 10.132, 24.571], [1.342, 1.532, 19.329], [8.002, 8.322, 21.331], [6.266, 1.382, 24.993], [5.208, 9.444, 15.572], [1.345, 3.133, 23.183], [1.345, 10.135, 23.182], [7.708, 4.882, 23.466], [7.86, 1.407, 21.407], [2.457, 1.384, 23.47], [3.828, 6.824, 20.827], [5.328, 3.273, 17.666], [7.707, 8.383, 23.467], [3.826, 10.103, 20.808], [2.4, 6.885, 19.357], [0.394, 3.339, 19.886], [3.873, 10.134, 22.986], [5.121, 6.632, 24.57], [6.594, 6.632, 23.179], [3.874, 6.636, 22.986], [8.236, 4.823, 21.279], [0.407, 5.837, 20.8], [1.016, 8.383, 24.994], [2.83, 3.252, 19.172], [2.663, 1.456, 21.283], [9.13, 2.979, 20.786], [3.04, 4.923, 21.18], [2.357, 8.65, 17.308], [1.016, 1.382, 24.994], [7.933, 4.739, 17.485], [6.266, 4.882, 24.992], [4.132, 1.688, 15.799], [10.301, 1.061, 20.618], [8.183, 9.782, 11.498], [3.255, 1.081, 18.043], [5.242, 8.502, 21.061], [1.14, 8.597, 18.698], [0.338, 0.081, 18.112], [10.419, 5.696, 18.184], [8.082, 2.637, 14.053], [6.177, 4.704, 16.744], [0.167, 2.047, 14.427], [6.366, 8.333, 19.285], [7.404, 10.22, 19.463], [5.065, 1.138, 20.422], [9.863, 9.54, 15.822], [8.923, 6.95, 16.398], [0.609, 5.911, 15.384], [8.235, 2.576, 19.098], [6.4, 0.654, 17.168], [7.146, 1.017, 14.071], [7.488, 10.026, 15.849], [2.808, 3.954, 15.142], [5.832, 4.377, 11.031], [5.768, 3.486, 20.174], [5.656, 9.656, 11.674], [4.113, 10.438, 16.733], [1.186, 2.351, 17.285], [2.44, 5.769, 15.514], [8.93, 4.184, 14.011], [1.649, 2.228, 12.106], [6.582, 3.61, 15.334], [3.454, 9.612, 13.364]]}, "structure_after_r2SCAN": {"cell_angstrom": [10.5, 10.5, 30.0], "elements": "O Si O Si O O O O O O Si O Si O O O O Si O Si O O O Si O O Si O O O O Si Si Si O O Si O Si O O O O O O O Si Si Si O Si O Si Si O Si O O O O Si O Si Si O O O O O O Si O O Hf O O Hf Hf Hf Hf O Hf O O Hf O Hf Hf Hf Hf O Hf O O O Hf O O Hf Hf O O O O O O O O O O O Hf Hf O O O O O Hf O Hf Hf O Hf Hf O O O Hf O O O O O O O Hf O O O O O O O O O O U O O U Te O U O O O O O O O O U O U O O U O Te O O O O", "tags": "011100111010010010100100011001100000111000110001110100000111101111111011211212222112122221111221122112222122121211212221211211122221121111121211111111111111111111111111111111", "positions_angstrom": [[3.092, 1.121, 7.372], [0.608, 7.134, 11.766], [5.426, 5.654, 9.439], [6.993, 8.838, 11.001], [2.183, 6.984, 5.581], [3.866, 6.94, 7.621], [2.026, 2.062, 9.525], [10.012, 8.496, 9.119], [6.065, 2.934, 9.483], [9.058, 6.115, 8.29], [0.628, 9.419, 9.858], [5.565, 9.463, 7.214], [1.804, 0.98, 8.337], [0.068, 6.302, 10.469], [3.583, 2.873, 5.558], [0.832, 9.074, 6.219], [7.899, 4.2, 10.366], [8.568, 6.41, 6.78], [1.868, 9.954, 8.987], [7.041, 9.083, 7.775], [3.903, 4.361, 7.855], [10.094, 7.299, 13.003], [1.005, 6.893, 7.892], [4.42, 4.039, 6.341], [9.868, 6.897, 5.89], [8.183, 1.57, 10.065], [0.629, 1.563, 12.94], [9.535, 0.22, 5.211], [8.294, 2.97, 7.841], [4.006, 3.2, 11.046], [1.045, 8.594, 11.181], [8.001, 0.454, 5.744], [0.483, 0.132, 5.946], [3.167, 1.306, 5.767], [6.786, 10.088, 5.006], [8.024, 4.979, 6.157], [3.37, 6.665, 11.411], [9.601, 1.554, 12.265], [9.028, 0.609, 10.992], [7.524, 7.674, 7.022], [7.779, 2.079, 5.565], [0.487, 0.898, 7.393], [6.997, 8.994, 9.364], [7.281, 8.857, 17.506], [7.997, 10.326, 7.273], [5.934, 3.531, 6.547], [3.774, 6.914, 5.977], [7.69, 2.928, 9.357], [2.887, 2.044, 10.924], [10.428, 0.298, 10.298], [7.532, 3.424, 6.489], [3.729, 8.235, 11.231], [3.947, 5.738, 8.728], [5.308, 9.598, 5.617], [4.627, 8.132, 5.265], [0.841, 7.464, 6.368], [4.285, 0.281, 5.199], [6.57, 3.427, 12.648], [1.088, 10.537, 13.2], [3.482, 0.529, 11.123], [2.266, 9.883, 14.123], [4.343, 5.45, 5.513], [10.283, 6.884, 8.984], [4.167, 9.705, 11.782], [7.021, 7.338, 11.469], [2.017, 6.492, 12.312], [4.572, 5.777, 12.051], [2.953, 6.031, 9.953], [5.732, 7.054, 19.422], [1.712, 0.873, 5.134], [9.338, 6.53, 17.888], [9.04, 1.436, 16.485], [4.399, 3.543, 23.038], [10.304, 7.889, 14.85], [8.638, 7.294, 19.174], [9.599, 8.79, 24.993], [9.703, 6.943, 20.953], [10.896, 3.538, 24.621], [2.985, 8.791, 23.52], [5.648, 3.539, 24.622], [7.12, 10.539, 23.231], [6.864, 2.268, 19.082], [8.121, 8.968, 14.698], [9.648, 7.038, 23.035], [9.389, 10.596, 20.928], [9.599, 1.792, 24.993], [10.896, 7.038, 24.621], [10.897, 10.538, 24.622], [8.233, 1.789, 23.517], [1.957, 5.36, 19.473], [2.827, 5.43, 17.436], [4.509, 3.423, 20.891], [2.366, 0.359, 15.449], [9.648, 10.538, 23.036], [4.35, 8.792, 24.996], [0.632, 1.19, 16.204], [2.584, 10.466, 19.737], [4.35, 5.296, 24.997], [2.984, 5.292, 23.521], [3.565, 3.42, 17.023], [10.776, 8.925, 20.21], [1.54, 5.289, 25.043], [4.35, 1.792, 24.995], [9.6, 5.291, 24.994], [1.871, 7.041, 23.232], [5.048, 9.845, 18.932], [9.65, 3.539, 23.034], [6.793, 8.788, 25.041], [1.718, 8.45, 14.599], [7.121, 3.538, 23.232], [3.217, 8.786, 21.477], [5.647, 10.538, 24.622], [1.806, 1.883, 19.32], [8.509, 8.73, 21.397], [6.792, 1.789, 25.044], [5.645, 9.882, 15.584], [1.87, 3.539, 23.234], [1.871, 10.541, 23.233], [8.234, 5.289, 23.517], [8.395, 1.795, 21.473], [2.983, 1.79, 23.521], [4.318, 7.225, 20.889], [5.762, 3.792, 17.529], [8.233, 8.79, 23.518], [4.288, 10.52, 20.844], [2.84, 7.269, 19.462], [0.783, 3.7, 19.722], [4.399, 10.54, 23.037], [5.647, 7.038, 24.621], [7.12, 7.039, 23.23], [4.399, 7.042, 23.037], [8.707, 5.232, 21.312], [0.885, 6.012, 21.027], [1.542, 8.789, 25.045], [3.266, 3.635, 19.23], [3.144, 1.831, 21.313], [9.603, 3.382, 20.805], [3.526, 5.317, 21.221], [2.799, 8.96, 17.35], [1.542, 1.788, 25.045], [8.388, 5.175, 17.726], [6.792, 5.288, 25.043], [4.444, 2.052, 15.788], [10.809, 1.465, 20.646], [8.28, 9.801, 11.495], [3.802, 1.527, 18.128], [5.752, 8.898, 21.168], [1.591, 8.915, 18.743], [0.771, 0.375, 18.13], [10.86, 6.392, 18.454], [8.311, 2.984, 13.735], [6.76, 5.186, 16.737], [0.204, 2.192, 14.396], [6.837, 8.759, 19.404], [7.923, 10.6, 19.516], [5.575, 1.548, 20.527], [10.208, 9.828, 15.78], [9.275, 7.307, 16.51], [0.88, 6.139, 15.449], [8.653, 2.938, 19.167], [6.569, 1.081, 17.339], [7.575, 1.319, 14.247], [8.046, 10.341, 15.933], [3.221, 4.358, 15.202], [5.829, 4.418, 10.996], [6.156, 3.913, 20.067], [5.756, 9.763, 11.608], [4.61, 10.842, 16.794], [1.675, 2.625, 17.246], [2.719, 6.122, 15.598], [9.195, 4.405, 13.202], [1.743, 2.324, 12.098], [7.461, 4.167, 15.397], [3.674, 9.769, 13.36]]}, "run_times": ["melt and quench of 2 cells with the learned potential PET-MAD, 64 runs (174 atoms): 2,227 to 6,177 s each on 4 vCPUs (AMD EPYC, Intel Xeon).", "r²SCAN relaxation, 127 runs (174 atoms): 573 to 6,241 s each on 16 vCPUs (AMD EPYC, Intel Xeon).", "HSE06 single point, 4 runs (174 atoms): 844 to 1,177 s each on 16 vCPUs (AMD EPYC)."]}